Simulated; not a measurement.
{"formula": "Na3LiZr2Se6", "space_group": "C2/m", "property": "electric field gradients and quadrupole couplings", "method": {"name": "r²SCAN", "program": "dft", "known_error": "In our tests on 74 crystals, 83 quadrupole couplings of various elements lay typically 10% from the measured ones, and within 25% four times in five, though small ones can be far off."}, "notes": ["The gradients are for atoms at rest. Vzz is the tensor's principal value of largest size. A coupling is the size of eQVzz/h, for the isotope's tabulated quadrupole moment Q (Stone, IAEA, INDC(NDS)-0833, 2021). A site's number counts its element's sites in the structure's order.", "The remaining notes are on the crystal's structure and ground state.", "The gap in r²SCAN is typically 20 to 30% too narrow, by our tests."], "caution": "Some of these results are doubtful; see the notes after them.", "structure": {"cell": {"a": 6.844, "b": 11.856, "c": 7.225, "beta": 108.46}, "sites": [["Na", "2a", 0, 0, 0], ["Na", "4g", 0, 0.3378, 0], ["Li", "2d", 0, 0.5, 0.5], ["Zr", "4h", 0, 0.1676, 0.5], ["Se", "4i", 0.2274, 0, 0.7215], ["Se", "8j", 0.2476, 0.3267, 0.7218]], "relaxed_in": "r²SCAN", "starting_structure": "a calculated one, made by putting other elements into a structure from the Materials Project or the Crystallography Open Database and relaxing it with the learned potential PET-OMat"}, "values": {"sites": {"Na1": {"Vzz_1e21_V_per_m2": -0.6, "asymmetry": 0.14, "Vzz_axis": "towards a neighbouring Se", "isotope": "23Na", "quadrupole_coupling_size_MHz": 1.5, "highest_NQR_line_MHz": 0.754}, "Na2": {"Vzz_1e21_V_per_m2": 0.32, "asymmetry": 0.93, "Vzz_axis": "at 84° to its shortest bond (to Se)", "isotope": "23Na", "quadrupole_coupling_size_MHz": 0.792, "highest_NQR_line_MHz": 0.45}, "Li": {"Vzz_1e21_V_per_m2": 0.0}, "Zr": {"Vzz_1e21_V_per_m2": -0.55, "asymmetry": 0.24, "isotope": "91Zr", "quadrupole_coupling_size_MHz": 2.32, "highest_NQR_line_MHz": 0.689}, "Se1": {"Vzz_1e21_V_per_m2": -3.19, "asymmetry": 0.27}, "Se2": {"Vzz_1e21_V_per_m2": -2.83, "asymmetry": 0.19}}}, "ground_state": {"method": "r²SCAN", "program": "dft", "energy_above_hull_meV_per_atom": 0, "magnetic_order": "none"}, "notes_on_the_results": {"notes": ["At Li, Vzz is under 0.005 in size, and is counted as zero.", "Where the asymmetry is near 1, Vzz's sign and axis say little."]}, "run_times": {"this_property": ["r²SCAN single point with electric field gradients (12 atoms, 180 k-points): 14 s on 16 vCPUs (Intel Xeon)."]}}